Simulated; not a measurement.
{"formula": "FeAl2S4", "space_group": "I-4", "property": "relaxed structure and formation energy", "method": {"name": "r²SCAN", "program": "dft", "known_error": "On compounds other than oxides and halides in our tests, it missed measured formation enthalpies by 0.06 eV per atom and volumes by 1.6% on average. Its competing phases and elements may have used any of our builds. Put on one zero, their energies agreed within 0.13 meV per atom in nine of ten, but about one magnetic run in fifty ended in another state."}, "notes": ["A learned potential took the relaxation's first steps, and DFT finished it. No distortion of lower symmetry was looked for, except any that an order of spins or orbitals brings, so the crystal may be unstable against one.", "The hull is built from a list of measured and predicted phases of these elements, in the same method. Most of those were relaxed by a learned potential and then loosely by DFT, which in a few left the potential's cell as it was.", "In our tests the cohesive energies of 22 transition metals missed by 0.4 eV per atom on average, and a compound carries its elements' errors in proportion.", "A label such as Al1 counts that element's sites, in the structure's order.", "Its gap is called direct or indirect in the zone of the magnetic cell, which is twice as large as the crystal's primitive cell and folds its bands.", "r²SCAN can choose the wrong magnetic order, or give one to a crystal that really has none."], "caution": "Some of these results are doubtful; see the notes after them.", "structure": {"cell": {"a": 5.392, "c": 10.174}, "sites": [["Fe", "2a", 0, 0, 0], ["Al", "2b", 0, 0, 0.5], ["Al", "2c", 0, 0.5, 0.25], ["S", "8g", 0.2403, 0.2463, 0.3724]], "relaxed_in": "r²SCAN", "before_relaxation": {"source": "a calculated one from the Alexandria database", "space_group": "I-4", "cell": {"a": 5.373, "c": 10.316}, "sites": [["Fe", "2a", 0, 0, 0], ["Al", "2b", 0, 0, 0.5], ["Al", "2c", 0, 0.5, 0.25], ["S", "8g", 0.2444, 0.2473, 0.3728]]}}, "values": {"formation_energy_eV_per_atom": -1.046, "energy_above_hull_meV_per_atom": 0, "cohesive_energy_eV_per_atom": 4.43, "band_gap_eV": 0.76, "gap_is_direct": false, "least_direct_gap_eV": 0.86, "density_g_per_cm3": 2.67, "volume_Å3_per_atom": 21.13, "magnetic_order": "antiferromagnetic", "kind_of_order_is_decided_in_this_method": true, "net_moment_μB_per_formula_unit": 0.0, "dimensions_of_bonding": 3, "is_polar": false, "nearest_neighbours_Å": {"Al–S": 2.26, "Fe–S": 2.35}, "neighbours": {"Fe": "4 S at 2.35 Å [FeS₄ tetrahedron]", "Al1": "4 S at 2.26 Å [AlS₄ tetrahedron]", "Al2": "4 S at 2.26 Å [AlS₄ tetrahedron]", "S": "2 Al at 2.26 Å and 1 Fe at 2.35 Å"}, "shortest_distances_of_other_pairs_Å": {"Fe–Al": 3.71, "Al–Al": 3.71}, "lowest_mixture_of_other_formulas": [{"formula": "Al2S3", "space_group": "I4_1/amd", "share_of_atoms": 0.714, "formation_energy_eV_per_atom": -1.244, "structure_is_from": "the Materials Project"}, {"formula": "FeS", "space_group": "P4/nmm", "share_of_atoms": 0.286, "formation_energy_eV_per_atom": -0.55, "structure_is_from": "the Materials Project"}], "energy_above_that_mixture_meV_per_atom": 0}, "notes_on_the_results": {"notes": ["Through its 4 S, Fe shares corners with 8 Al. Through its 4 S, each Al shares corners with 4 Fe and 4 Al (Al–S–Al 110°).", "The formation energy is relative to ferromagnetic bcc Fe, fcc Al and orthorhombic S₈.", "Another structure of this formula, one built by analogy with a form of MnAl₂S₄, in space group Fd-3m, is level with the crystal, and its volume is about 15% smaller.", "Without a U, the gap in r²SCAN of a compound with moments on an open d shell can be several times too narrow."]}, "run_times": {"relaxation_and_ground_state": ["The learned potential PET-OMat, first guess at the structure, which DFT may not use (7 atoms): 13 s on 4 vCPUs (AMD EPYC).", "r²SCAN single point, 7 runs: from 4 s (7 atoms, 75 k-points, spin-polarised) to 30 s (7 atoms, 245 k-points, spin-polarised) on 4 vCPUs, summing to 2.1 min.", "r²SCAN single point, 3 runs (14 atoms, spin-polarised): from 11 s (64 k-points, light settings) to 35 s (128 k-points) on 16 vCPUs (Intel Xeon), summing to 65 s.", "r²SCAN relaxation (7 atoms, 128 k-points, spin-polarised, 5 steps): 9 s on 16 vCPUs (Intel Xeon).", "r²SCAN single point with band energies, 3 runs (14 atoms, 128 k-points, spin-polarised): from 43 s (bands at 15 k-points) to 79 s (bands at 245 k-points) on 16 vCPUs (Intel Xeon), summing to 2.8 min.", "Together these used 75 vCPU-minutes."]}}